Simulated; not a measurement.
{"formula": "KH2PO4", "space_group": "Fdd2", "property": "surface energy and band edges", "of": {"face": "(1 0 0)", "termination": "O, with HO at 0.86 Å beneath it as cut"}, "method": {"name": "r²SCAN on a slab, with HSE06 for the band edges that are marked so", "program": "dft", "known_error": "In our tests on ten faces, ionisation energies were on average 0.4 eV off in HSE06 and 0.8 in r²SCAN, and up to 1.1 and 1.7 too low (MgO), and seven faces' affinities 0.3 and 0.4 eV off on average, and up to 0.9 and 1.2; the surface energy is untested."}, "notes": ["The band edges are the crystal's own, and leave out the face's states in the gap.", "The cut parts a slightly buckled plane of atoms, and a face that ends in the whole plane can have very different values.", "The slab is bare and stoichiometric. A learned potential (PET-OMat) chose its cut and starting positions, from which r²SCAN relaxed it, with its middle held. A reconstruction may have been missed.", "The remaining notes are on the crystal's structure and ground state.", "The gap in r²SCAN is typically 20 to 30% too narrow, by our tests."], "caution": "Some of these results are doubtful; see the notes after them.", "values": {"surface_energy_J_per_m2": 0.43, "ionisation_energy_eV": 7.77, "electron_affinity_eV": 1.5, "ionisation_energy_hse06_eV": 8.62, "electron_affinity_hse06_eV": 1.21, "gap_at_face_eV": 5.58, "filled_surface_states_above_valence_top_eV": 0.44, "empty_surface_states_below_conduction_bottom_eV": 0.25, "tensile_surface_stress_averaged_over_directions_N_per_m": 0.2, "outer_atoms_move_out_from_slab_middle_A": {"O": -0.06}}, "structure": {"cell": {"a": 10.597, "b": 10.522, "c": 6.948}, "sites": [["K", "8a", 0, 0, 0], ["H", "16b", 0.0351, 0.184, 0.6171], ["P", "8a", 0, 0, 0.4805], ["O", "16b", 0.034, 0.3851, 0.1184], ["O", "16b", 0.1161, 0.0343, 0.3652]], "relaxed_in": "r²SCAN", "starting_structure": "a measured one from the Crystallography Open Database", "slab": {"atoms": 48, "thickness_A": 15.9, "surface_cell": {"a": 6.3, "b": 6.3, "gamma": 113.1}}}, "ground_state": {"method": "r²SCAN", "program": "dft", "energy_above_hull_meV_per_atom": 0, "magnetic_order": "none"}, "notes_on_the_results": {"notes": ["The gap is wider than any in our tests, so the band edges may be off by more than in those.", "The cut breaks 10.9 K–O (2.79 to 2.85 Å) bonds per nm², besides 5.5 H–O (1.49 Å) contacts, for the two new faces together."]}, "run_times": {"this_property": ["The learned potential PET-OMat, first guess at the structure, which DFT may not use (16 atoms): 7 s on 4 vCPUs (Intel Xeon).", "The learned potential PET-OMat, screening and relaxations of candidate slabs, 3 runs (at most 128 atoms): from 2.3 min (1 face) to 10 min (13 faces) on 16 vCPUs, summing to 15 min.", "r²SCAN relaxation in a fixed cell, 6 runs (9 k-points, cell with vacuum): from 18 s (32 atoms, 7 steps) to 38 s (80 atoms, 7 steps) on 16 vCPUs (AMD EPYC), summing to 2.7 min.", "r²SCAN single point, 6 runs (cell with vacuum): from 14 s (48 atoms, 9 k-points) to 24 s (48 atoms, 16 k-points) on 16 vCPUs (AMD EPYC), summing to 1.9 min.", "r²SCAN single point, 6 runs: from 11 s (16 atoms, 80 k-points) to 31 s (48 atoms, 4 k-points, cell with vacuum) on 4 vCPUs (AMD EPYC), summing to 1.8 min.", "r²SCAN single point with band energies, 3 runs (cell with vacuum): from 41 s to 46 s (both of those: 48 atoms, 16 k-points, bands at 20 k-points) on 16 vCPUs (AMD EPYC), summing to 2.2 min.", "r²SCAN single point with band energies, 2 runs (16 atoms, bands at 1 k-point): 7 s (3×3×3 k-mesh) and 9 s (32 k-points) on 4 vCPUs (AMD EPYC).", "HSE06 single point with band energies (16 atoms, 3×3×3 k-mesh, bands at 1 k-point): 10 s on 16 vCPUs (AMD EPYC).", "HSE06 single point, 3 runs (4 k-points, cell with vacuum): from 18 s (32 atoms) to 28 s (48 atoms) on 16 vCPUs (AMD EPYC), summing to 67 s.", "Together these used 6.4 vCPU-hours.", "These runs were for 3 cuts of its faces together."]}}